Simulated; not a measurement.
{"formula": "YMn2Al5", "space_group": "I4/mmm", "property": "plasma frequency and Fermi velocity", "method": {"name": "r²SCAN", "program": "The DFT code and BoltzTraP2 26.3.1", "known_error": "In our tests on 28 metals, its plasma frequencies missed the measured ones by 13% in the median and were mostly too high, most of all in the magnets Fe and FeSn, at 1.7 and 2.6 times the measured."}, "notes": ["BoltzTraP2 interpolated the bands from 1309 irreducible k-points. The sums over the Fermi surface are at 300 K, without spin–orbit coupling. The plasma frequency is Drude's, unscreened. All electrons are taken to have one mean free path λ, which isn't calculated. Correlations that make electrons heavier are left out.", "These are the figures of the magnetic order that is given, and can change much with that order.", "The remaining notes are on the crystal's structure and ground state.", "r²SCAN can give a metal moments that are too large, or that the real one lacks, and can choose the wrong order."], "values": {"plasma_frequency_eV": 3.09, "rms_fermi_velocity_1e5_m_per_s": 4.58, "resistivity_times_mean_free_path_1e-16_ohm_m2": 25.3, "lowest_plasma_frequency_eV": 1.71, "highest_plasma_frequency_eV": 3.58, "resistivity_times_mean_free_path_along_best_axis_1e-16_ohm_m2": 19.1, "resistivity_times_mean_free_path_along_worst_axis_1e-16_ohm_m2": 71.9}, "structure": {"cell": {"a": 4.086, "c": 15.908}, "sites": [["Y", "2a", 0, 0, 0], ["Mn", "4e", 0, 0, 0.242], ["Al", "2b", 0, 0, 0.5], ["Al", "8g", 0, 0.5, 0.1417]], "relaxed_in": "r²SCAN", "starting_structure": "a calculated one from the Alexandria database"}, "ground_state": {"method": "r²SCAN", "program": "dft", "energy_above_hull_meV_per_atom": 59, "magnetic_order": "antiferromagnetic"}, "notes_on_the_results": {"notes": ["The plasma frequency is 3.58 eV in the ab plane and 1.71 along c, with a root mean square of 3.09. On their own k-mesh, these sums have 0.29 states per eV and atom at the Fermi level.", "The resistivity times λ is 19.1 × 10⁻¹⁶ Ω m² in the ab plane and 71.9 along c, with a harmonic mean of 25.3."]}, "run_times": {"this_property": ["r²SCAN single point with band energies, 11 runs (16 atoms, 392 k-points, spin-polarised): from 19 s (bands at 40 k-points) to 71 s (bands at 320 k-points) on 16 vCPUs (AMD EPYC), summing to 7.4 min.", "BoltzTraP2, band interpolation and Boltzmann transport, 5 runs (16 atoms, 16 bands): from 7 s (40 irreducible k-points) to 28 s (1,309 irreducible k-points) on 4 vCPUs (AMD EPYC), summing to 61 s.", "Together these used 2.0 vCPU-hours."]}}